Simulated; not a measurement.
{"material": "amorphous SiO₂/largely crystalline HfO₂ with an oxide layer of 75% Rb and 25% Ta", "family": "dipole layers between amorphous silica and largely crystalline hafnia", "design": {"dopant": "Ta", "codopant": "Rb", "share": 75}, "added_cations_1e14_per_cm2": {"Rb": 5.44, "Ta": 1.81}, "method": "Learned potentials made this structure. NEP89 quenched the two films, and PET-MAD relaxed them, and then, with every mass set to 25 u, melted the middle of the stack at 5000 K, held it at 3200 K for 4.5 ps, cooled it to 1400 K in 9 ps and then to 100 K, and relaxed it. r²SCAN at 500 eV (PAW, Γ point, dipole correction) then relaxed it for up to 12 steps, towards 0.12 eV/Å. Atoms tagged 0 stayed where the potentials put them, and those tagged 2 moved as one body. The undoped stacks' and crystalline oxides' values were calculated beforehand in the DFT code, with the same PAW files. A threshold shift is the vacuum step of a blank, which is the same stack with a layer of HfO₂, less this stack's.", "check_against_measurements": "This method missed its check: for six elements, differences between mean shifts were 0.32 V off, where 0.25 was allowed and predicting no change gives 0.44. That supports a large change's direction, and not its size. The other quantities are unchecked. No measured shift was compared for Rb.", "limits": "There is no silicon channel, gate metal or fixed charge, and the layer was put at the interface by hand. The potentials have no explicit long-range electrostatics. PET-MAD's energies favour large dipoles more than r²SCAN's do, so it probably exaggerates differences between layers. The slab's free faces can set its gap. The melt's height is fixed by an assumed volume for each oxide, which the added thickness mostly repeats.", "note": "This is one small glass. Its step scatters from glass to glass by 0.6 to 1.2 V, depending on the layer, so only the mean of many is a prediction. A state's shares are as the DFT code divides it among the atoms, and another division would give other shares.", "zero_of_the_shifts": "The blank only adds HfO₂ to HfO₂, which should shift nothing, yet its vacuum step lies 0.26 ± 0.05 V from that of the stack with no layer, for an unknown cause. So the zero of these shifts is unsure by about that much, and those from the blank were mostly more negative than the measured ones.", "threshold_shift_of_all_cells_V": {"mean": -1.514, "standard_error": 0.102, "cells": 122, "mean_from_the_stack_with_no_layer": -1.242}, "r2SCAN": {"vacuum_step_hafnia_less_silica_eV": 0.209, "slab_gap_eV": 3.682, "highest_filled_state_shares": {"O": 0.9, "Si": 0.0, "Hf": 0.07, "Rb": 0.03, "Ta": 0.0}, "lowest_empty_state_shares": {"O": 0.68, "Si": 0.29, "Hf": 0.01, "Rb": 0.02, "Ta": 0.0}, "threshold_shift_V": -1.005, "largest_force_left_eV_per_angstrom": 0.056, "dopants": {"Rb": {"effective_coordination_number": 6.49, "oxygen_bond_angstrom": 2.965, "share_of_its_oxygens_on_Si": 0.69, "share_of_its_oxygens_on_Hf": 0.31}, "Ta": {"effective_coordination_number": 4.54, "oxygen_bond_angstrom": 1.917, "share_of_its_oxygens_on_Si": 0.5, "share_of_its_oxygens_on_Hf": 0.4}}, "Si_O_Si_bridges": 45, "oxygens_on_one_Si": 7, "O_O_bonds": 0}, "structure_from_the_learned_potentials": {"cell_angstrom": [10.5, 10.5, 29.0], "elements": "O Si O O Si O O O Si O O O Si Si O O Si O O Si Si Si O O O O O O O Si Si O O Si O Si Si O Si O O O O O O O Si O O Si O Si O Si O Si O O O Si O O O Si O O Si Si O O O O O O Hf O O Hf O Hf O Hf O O Hf O O O O O O Hf O O Hf Hf O O Hf O Hf O O O O O O Hf Hf Hf O Hf O Hf Hf O Hf O O O O Hf O O O Hf Hf O O Hf O O O Hf O O Hf O O O Hf O O O Rb O O Rb Ta Rb O O Ta Rb O O O Rb Rb O", "tags": "1110100111100111100000000110110111001101000010001111101001101001000010112221222212112121221121211111221121111122211211221122122112221211122212211111111111111111", "positions_angstrom": [[0.667, 6.62, 15.061], [9.662, 9.187, 12.061], [5.904, 6.071, 8.984], [5.727, 4.44, 7.134], [1.302, 6.845, 11.955], [9.86, 3.636, 5.735], [4.069, 10.345, 7.473], [7.31, 7.912, 10.121], [0.905, 1.214, 12.965], [7.002, 3.923, 9.562], [5.875, 7.764, 12.308], [3.89, 1.062, 5.131], [5.192, 7.603, 5.919], [5.959, 1.12, 10.685], [0.945, 4.348, 9.582], [3.169, 5.865, 9.043], [1.507, 5.771, 9.107], [2.062, 2.992, 5.483], [9.553, 6.292, 5.893], [6.739, 4.906, 8.292], [4.602, 10.347, 5.928], [10.162, 10.208, 6.361], [0.714, 2.523, 7.671], [4.682, 3.587, 5.047], [3.867, 2.398, 7.389], [2.788, 7.086, 12.347], [2.321, 0.772, 12.193], [0.279, 1.008, 5.563], [8.807, 2.128, 8.78], [8.454, 8.626, 9.237], [3.622, 2.554, 5.77], [1.038, 6.76, 10.305], [5.947, 10.041, 10.983], [5.93, 8.412, 10.848], [6.201, 0.14, 6.096], [4.479, 6.776, 8.762], [0.903, 5.202, 14.324], [0.554, 1.69, 10.099], [4.22, 1.172, 8.415], [3.179, 1.051, 9.649], [7.399, 4.626, 5.159], [4.439, 8.884, 5.221], [8.222, 4.952, 7.606], [5.248, 6.187, 5.124], [5.67, 1.343, 9.088], [1.017, 6.368, 7.6], [5.783, 4.693, 5.542], [9.318, 7.638, 8.228], [2.412, 4.518, 14.672], [0.646, 3.234, 10.848], [0.072, 3.981, 15.005], [3.138, 1.749, 11.151], [10.25, 0.108, 12.641], [8.778, 4.847, 6.059], [8.364, 8.695, 12.858], [7.301, 9.563, 6.598], [8.658, 9.953, 5.82], [0.445, 2.664, 12.434], [0.361, 8.142, 12.295], [10.303, 7.266, 6.984], [7.369, 1.855, 11.016], [10.142, 0.188, 7.915], [4.367, 7.405, 7.289], [8.198, 2.929, 10.05], [7.586, 9.566, 8.201], [0.325, 8.695, 6.33], [10.347, 1.604, 8.682], [0.586, 2.57, 6.055], [9.42, 3.618, 10.822], [6.732, 8.081, 6.196], [9.4, 9.329, 10.397], [4.639, 7.976, 9.889], [8.76, 9.476, 21.939], [5.261, 6.754, 22.138], [1.762, 8.228, 23.524], [6.547, 8.446, 19.041], [3.503, 1.832, 23.948], [0.008, 0.391, 22.418], [5.254, 4.224, 21.942], [0.008, 5.64, 22.425], [8.325, 7.513, 15.49], [5.263, 8.227, 23.528], [3.832, 0.613, 20.27], [1.145, 6.699, 17.876], [7.009, 0.39, 22.425], [7.033, 6.192, 20.348], [7.007, 1.829, 23.953], [6.984, 0.815, 20.426], [0.011, 9.523, 23.891], [1.759, 6.753, 22.136], [5.629, 6.365, 17.725], [8.761, 2.462, 20.156], [1.758, 1.504, 22.132], [10.432, 6.596, 20.328], [8.755, 2.976, 23.529], [1.818, 7.125, 19.644], [3.483, 3.168, 19.594], [0.002, 1.074, 20.314], [7.227, 10.388, 18.704], [5.625, 1.352, 18.309], [1.755, 2.975, 23.525], [7.014, 9.523, 23.901], [3.463, 5.926, 20.259], [8.761, 1.255, 18.365], [3.511, 7.084, 23.948], [8.924, 9.276, 19.261], [6.678, 9.872, 16.791], [5.215, 2.338, 20.08], [10.447, 10.399, 18.53], [5.204, 6.841, 19.584], [0.008, 1.829, 23.949], [3.509, 5.64, 22.423], [8.76, 6.754, 22.137], [5.247, 1.042, 16.399], [1.549, 2.684, 19.377], [8.758, 1.506, 22.136], [10.212, 7.402, 16.64], [1.342, 9.085, 19.257], [3.513, 9.526, 23.899], [0.012, 7.081, 23.952], [10.251, 3.586, 19.56], [8.622, 7.374, 19.912], [5.266, 9.474, 21.943], [5.259, 1.502, 22.139], [6.983, 3.294, 19.764], [8.762, 8.227, 23.526], [7.008, 5.639, 22.426], [8.615, 6.902, 17.935], [3.83, 10.068, 16.923], [3.508, 0.39, 22.422], [6.999, 4.272, 23.902], [1.765, 9.475, 21.938], [1.688, 0.982, 18.298], [5.255, 2.978, 23.527], [3.71, 8.182, 19.261], [7.237, 5.662, 13.576], [3.146, 10.035, 18.746], [8.75, 4.226, 21.944], [7.013, 7.08, 23.953], [1.756, 4.224, 21.942], [6.813, 7.802, 16.914], [0.001, 4.272, 23.899], [3.504, 4.275, 23.9], [5.802, 7.653, 15.136], [5.067, 4.706, 15.557], [0.702, 5.483, 12.711], [4.74, 1.842, 11.525], [4.573, 5.13, 11.908], [7.164, 7.422, 13.819], [8.293, 2.988, 13.546], [10.456, 9.308, 16.813], [1.417, 3.313, 17.394], [1.84, 2.917, 15.643], [1.818, 9.258, 9.645], [6.433, 2.211, 15.509], [3.572, 2.258, 15.889], [1.195, 1.395, 14.564], [2.813, 8.739, 14.58], [8.443, 3.877, 17.057], [2.425, 3.179, 11.104]]}, "structure_after_r2SCAN": {"cell_angstrom": [10.5, 10.5, 29.0], "elements": "O Si O O Si O O O Si O O O Si Si O O Si O O Si Si Si O O O O O O O Si Si O O Si O Si Si O Si O O O O O O O Si O O Si O Si O Si O Si O O O Si O O O Si O O Si Si O O O O O O Hf O O Hf O Hf O Hf O O Hf O O O O O O Hf O O Hf Hf O O Hf O Hf O O O O O O Hf Hf Hf O Hf O Hf Hf O Hf O O O O Hf O O O Hf Hf O O Hf O O O Hf O O Hf O O O Hf O O O Rb O O Rb Ta Rb O O Ta Rb O O O Rb Rb O", "tags": "1110100111100111100000000110110111001101000010001111101001101001000010112221222212112121221121211111221121111122211211221122122112221211122212211111111111111111", "positions_angstrom": [[0.649, 6.811, 14.86], [9.716, 9.284, 11.982], [5.902, 6.068, 8.981], [5.727, 4.44, 7.134], [1.304, 6.931, 11.847], [9.86, 3.636, 5.735], [4.069, 10.345, 7.473], [7.331, 7.907, 10.085], [0.887, 1.302, 12.978], [7.0, 3.916, 9.548], [5.845, 7.752, 12.215], [3.89, 1.062, 5.131], [5.192, 7.603, 5.919], [5.968, 1.128, 10.664], [0.95, 4.379, 9.568], [3.171, 5.868, 9.032], [1.513, 5.793, 9.091], [2.062, 2.992, 5.483], [9.553, 6.292, 5.893], [6.739, 4.906, 8.292], [4.602, 10.347, 5.928], [10.162, 10.208, 6.361], [0.714, 2.523, 7.671], [4.682, 3.587, 5.047], [3.867, 2.398, 7.389], [2.815, 7.058, 12.198], [2.312, 0.831, 12.221], [0.279, 1.008, 5.563], [8.805, 2.122, 8.756], [8.472, 8.642, 9.225], [3.622, 2.554, 5.77], [1.008, 6.835, 10.212], [5.975, 10.048, 10.94], [5.941, 8.424, 10.781], [6.201, 0.14, 6.096], [4.479, 6.776, 8.762], [0.838, 5.364, 14.172], [0.565, 1.705, 10.087], [4.22, 1.172, 8.415], [3.187, 1.042, 9.652], [7.399, 4.626, 5.159], [4.439, 8.884, 5.221], [8.222, 4.952, 7.606], [5.248, 6.187, 5.124], [5.673, 1.362, 9.069], [1.017, 6.368, 7.6], [5.783, 4.693, 5.542], [9.318, 7.638, 8.228], [2.344, 4.678, 14.446], [0.666, 3.26, 10.813], [0.007, 4.172, 14.886], [3.139, 1.759, 11.152], [10.218, 0.221, 12.59], [8.778, 4.847, 6.059], [8.41, 8.714, 12.698], [7.301, 9.563, 6.598], [8.658, 9.953, 5.82], [0.485, 2.755, 12.4], [0.491, 8.32, 12.17], [10.303, 7.266, 6.984], [7.377, 1.857, 10.995], [10.142, 0.188, 7.915], [4.367, 7.405, 7.289], [8.202, 2.927, 10.028], [7.586, 9.566, 8.201], [0.325, 8.695, 6.33], [10.347, 1.604, 8.682], [0.586, 2.57, 6.055], [9.43, 3.623, 10.771], [6.732, 8.081, 6.196], [9.426, 9.402, 10.325], [4.649, 8.024, 9.822], [8.747, 9.874, 21.568], [5.247, 7.151, 21.768], [1.748, 8.625, 23.153], [6.587, 8.912, 18.756], [3.489, 2.229, 23.577], [-0.006, 0.789, 22.047], [5.24, 4.622, 21.571], [-0.006, 6.038, 22.054], [8.352, 7.705, 15.283], [5.249, 8.624, 23.158], [3.732, 1.077, 19.921], [1.236, 7.154, 17.607], [6.995, 0.787, 22.054], [7.042, 6.655, 20.026], [6.993, 2.227, 23.582], [6.978, 1.222, 20.06], [-0.003, 9.92, 23.52], [1.745, 7.15, 21.766], [5.623, 6.809, 17.536], [8.776, 2.873, 19.784], [1.744, 1.901, 21.761], [10.429, 7.126, 20.006], [8.741, 3.374, 23.158], [1.832, 7.641, 19.379], [3.51, 3.609, 19.28], [0.018, 1.476, 19.93], [7.241, 10.84, 18.323], [5.542, 1.685, 17.952], [1.742, 3.373, 23.155], [7.0, 9.92, 23.531], [3.457, 6.4, 19.926], [8.765, 1.708, 17.966], [3.497, 7.481, 23.577], [8.943, 9.754, 18.874], [6.702, 10.222, 16.428], [5.212, 2.74, 19.723], [10.447, 10.838, 18.08], [5.195, 7.364, 19.37], [-0.006, 2.226, 23.578], [3.495, 6.038, 22.052], [8.746, 7.151, 21.766], [5.23, 1.34, 16.03], [1.573, 3.065, 19.142], [8.744, 1.904, 21.765], [10.243, 7.72, 16.408], [1.346, 9.577, 18.858], [3.499, 9.923, 23.529], [-0.002, 7.478, 23.582], [10.285, 4.001, 19.271], [8.61, 7.901, 19.666], [5.252, 9.871, 21.572], [5.245, 1.9, 21.768], [6.987, 3.681, 19.359], [8.748, 8.624, 23.155], [6.994, 6.036, 22.056], [8.647, 7.327, 17.712], [3.821, 10.362, 16.54], [3.494, 0.787, 22.051], [6.985, 4.669, 23.532], [1.751, 9.872, 21.568], [1.665, 1.454, 17.831], [5.241, 3.375, 23.157], [3.715, 8.706, 19.023], [7.259, 5.696, 13.541], [3.131, 10.493, 18.356], [8.736, 4.623, 21.574], [6.999, 7.477, 23.583], [1.742, 4.622, 21.572], [6.855, 8.156, 16.701], [-0.013, 4.669, 23.528], [3.49, 4.672, 23.529], [5.829, 7.835, 14.95], [4.857, 5.044, 15.641], [0.59, 5.618, 12.56], [4.746, 1.821, 11.523], [4.593, 5.049, 12.03], [7.195, 7.468, 13.682], [8.341, 3.049, 13.481], [10.434, 9.634, 16.449], [1.539, 3.841, 17.225], [1.79, 3.143, 15.542], [1.852, 9.264, 9.51], [6.345, 2.608, 15.198], [3.534, 2.519, 15.638], [1.098, 1.528, 14.567], [3.022, 8.713, 14.412], [8.254, 4.39, 16.732], [2.455, 3.197, 11.042]]}, "run_times": ["melt and quench of 2 cells with the learned potential PET-MAD, 64 runs (160 atoms): 2,483 to 6,581 s each on 4 vCPUs (AMD EPYC, Intel Xeon).", "r²SCAN relaxation, 122 runs (160 atoms): 119 to 1,539 s each on 16 vCPUs (AMD EPYC, Intel Xeon).", "HSE06 single point, 3 runs (160 atoms): 380 to 467 s each on 16 vCPUs (AMD EPYC)."]}